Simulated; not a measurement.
{"material": "amorphous Hf₅₂La₄₀Al₈ oxide", "family": "amorphous high-κ oxides", "design": {"base": "Hf", "second": "La", "second_percent": 40, "third": "Al", "third_percent": 8, "fourth": null, "fourth_percent": 0, "nitrogen": 0}, "nominal_atomic_percent": {"Al": 2.9, "Hf": 18.84, "La": 14.49, "O": 63.77}, "method": "One cell of this glass, which learned potentials quenched from the melt and DFT then relaxed. One cell's values scatter about the glass's. Springs kept the hot anions from pairing. So fast a quench leaves more disorder than a real glass has, and the composition may really crystallise or unmix. VASP then calculated the cells in r²SCAN+rVV10 at one k-point, without spin. A cell counts as relaxed if no force is over 0.15 eV/Å. A learned potential proposes how the ions follow a strain or a field, and directions in which it slides are pinned. That can leave one cell's modulus a fifth too high. The moduli are Voigt's averages, an upper bound. Neighbours are counted within 1.32 times the cation's usual distance to its three nearest anions, and their means are over the cations. The mean bond length averages each kind of bond's median. The formation energy is from the elements' crystals and molecules, whose runs had their own cutoff and k-meshes, with no correction. The electrons' responses are plain r²SCAN's. The spectrum is of independent electrons on a finer mesh, with the empty bands raised by HSE06's shift. Tauc's line is fitted where α is 30,000 to 200,000 per cm, and no gap is given where it ends well below the cells' lowest transitions. The index is at 633 nm, from ε∞ in a finite field, with that spectrum's dispersion.", "check_against_measurements": {"summary": "Against measurements on dense films and bulk glasses of oxides and oxynitrides, this method's mean error, and its root-mean-square error in a change, were: density 1% low and 5% (45 cases); Young's modulus 18% low and 21% (29 cases); index 1% high and 3% (34 cases); dielectric constant κ 3% low and 37% (76 cases); Tauc gap 13% low and 23% (31 cases, and 1 with no value). Over amorphous materials of all sorts, they were 1% high and 2% for 50 bond lengths, and 1% high and 13% for 53 coordination numbers. No formation energy or thermal conductivity was compared.", "properties": {"density": {"bar": "met", "least_change_taken_as_resolved": "12%"}, "Young's modulus": {"bar": "missed, with an error in a change of 21% (23% among films), against a bar of 11% and 64% for predicting no change", "least_change_taken_as_resolved": "26%"}, "refractive index": {"bar": "missed, with an error in a change of 4.1% among films, against a bar of 3.5% and 19% for predicting no change", "least_change_taken_as_resolved": "7%"}, "dielectric constant κ": {"bar": "missed, with an error in a change of 37% (45% among films), against a bar of 15% and 90% for predicting no change", "least_change_taken_as_resolved": "57%"}, "Tauc gap": {"bar": "missed, with an error in a change of 23%, against a bar of 9% and 39% for predicting no change", "least_change_taken_as_resolved": "26%"}, "mean bond length": {"bar": "missed, with an error in a change of 2.7% among films, against a bar of 2% and 22% for predicting no change", "least_change_taken_as_resolved": "4%"}, "mean coordination number": {"bar": "missed, with an error in a change of 13% (15% among films), against a bar of 10% and 69% for predicting no change", "least_change_taken_as_resolved": "17%"}}}, "known_limit": "In the comparison with measurements, five of nine films with much La or Zr had a calculated κ of 1.6 to 1.8 times the measured one, though two of LaLuO₃ had a third too little. So a rise in κ that comes from adding either may not be real.", "atoms_in_the_cell": {"Al": 3, "Hf": 19, "La": 15, "O": 65}, "density_g_per_cm3": 7.672, "youngs_modulus_gpa": 130.112, "mean_coordination": 6.595, "mean_bond_length_angstrom": 2.276, "formation_energy_ev_per_atom": -3.738, "static_dielectric_constant": 19.436, "refractive_index": 2.04, "tauc_gap_ev": 5.429, "bulk_modulus_gpa": 105.784, "shear_modulus_gpa": 50.236, "electronic_dielectric_constant": 4.048, "hse06_gap_between_levels_at_gamma_ev": 4.893, "failures": [], "structure_from_the_learned_potential": {"cubic_cell_side_angstrom": 11.287, "positions_angstrom": {"Al": [[9.61, 0.531, 5.901], [7.811, 8.381, 0.612], [2.062, 6.728, 5.521]], "Hf": [[0.448, 1.018, 3.675], [8.87, 9.759, 8.945], [10.378, 6.488, 5.126], [6.776, 0.043, 6.94], [5.085, 2.504, 2.665], [2.944, 0.024, 1.763], [9.011, 4.459, 10.315], [3.594, 5.329, 8.256], [3.589, 11.037, 9.182], [4.346, 8.582, 0.432], [10.221, 5.868, 1.732], [1.647, 5.811, 11.052], [0.409, 3.479, 6.054], [3.789, 2.529, 11.02], [1.565, 2.179, 8.751], [9.576, 1.421, 8.892], [8.555, 3.535, 6.539], [11.257, 6.868, 8.645], [7.53, 8.642, 5.574]], "La": [[1.996, 8.238, 2.921], [4.351, 8.531, 6.89], [5.667, 5.05, 5.158], [0.059, 2.393, 0.603], [7.229, 6.78, 8.368], [7.333, 0.74, 0.146], [9.618, 9.631, 2.948], [3.676, 1.877, 5.97], [0.67, 9.935, 10.472], [6.092, 10.581, 3.281], [8.57, 3.235, 2.939], [6.071, 3.116, 8.645], [2.105, 4.329, 3.115], [5.727, 5.235, 0.576], [0.798, 9.786, 6.728]], "O": [[10.916, 10.928, 4.991], [11.088, 7.929, 3.863], [8.071, 8.396, 10.148], [4.289, 9.541, 2.203], [1.536, 2.44, 4.734], [4.906, 10.789, 7.763], [9.564, 5.951, 8.965], [1.015, 6.166, 1.709], [0.642, 7.449, 10.513], [2.293, 9.496, 0.773], [1.757, 1.691, 2.109], [7.41, 9.296, 7.591], [6.151, 7.675, 0.739], [9.337, 7.724, 1.333], [8.231, 10.777, 5.336], [7.695, 10.025, 1.326], [4.228, 0.794, 3.637], [2.927, 6.406, 3.9], [8.586, 3.246, 8.665], [4.764, 10.026, 10.477], [2.301, 9.539, 8.773], [1.557, 10.654, 3.184], [0.557, 7.195, 6.69], [3.386, 6.777, 0.329], [10.226, 2.152, 5.101], [6.904, 1.463, 2.5], [6.279, 4.177, 2.589], [4.26, 4.387, 9.973], [3.37, 6.368, 6.562], [2.036, 3.521, 7.277], [10.263, 0.842, 2.36], [4.852, 6.865, 8.66], [4.61, 4.052, 7.091], [0.944, 5.277, 5.073], [10.926, 4.904, 11.111], [0.151, 1.158, 9.788], [1.684, 5.741, 8.966], [2.382, 8.574, 5.418], [2.537, 0.605, 10.915], [9.066, 7.517, 6.199], [3.845, 3.723, 1.426], [9.546, 10.915, 10.398], [10.092, 4.76, 6.299], [8.454, 1.521, 6.881], [10.971, 3.843, 2.401], [8.574, 4.878, 0.994], [11.0, 2.55, 7.759], [9.147, 2.387, 10.886], [2.056, 0.589, 7.588], [7.584, 0.344, 8.936], [6.166, 7.261, 6.009], [10.053, 11.077, 7.569], [3.783, 1.862, 9.025], [5.83, 9.953, 5.522], [9.432, 5.664, 3.583], [7.534, 3.57, 4.873], [10.68, 8.816, 8.646], [1.873, 3.37, 10.56], [5.91, 2.605, 10.924], [4.162, 3.447, 4.243], [7.701, 8.665, 3.637], [5.857, 1.715, 6.56], [7.15, 4.812, 7.111], [4.54, 1.142, 1.139], [7.123, 5.111, 10.001]]}}, "structure_relaxed_by_dft": {"cubic_cell_side_angstrom": 11.26, "positions_angstrom": {"Al": [[9.586, 0.543, 5.882], [7.812, 8.354, 0.617], [2.071, 6.712, 5.504]], "Hf": [[0.453, 1.04, 3.654], [8.839, 9.736, 8.921], [10.362, 6.489, 5.126], [6.758, 0.05, 6.919], [5.067, 2.494, 2.656], [2.941, 0.002, 1.758], [8.976, 4.455, 10.306], [3.559, 5.298, 8.229], [3.557, 11.019, 9.134], [4.349, 8.553, 0.38], [10.213, 5.85, 1.744], [1.652, 5.766, 11.024], [0.407, 3.498, 6.046], [3.76, 2.516, 11.0], [1.541, 2.195, 8.723], [9.538, 1.417, 8.877], [8.54, 3.53, 6.533], [11.224, 6.844, 8.627], [7.526, 8.629, 5.554]], "La": [[2.04, 8.188, 2.888], [4.351, 8.505, 6.879], [5.633, 5.033, 5.16], [0.034, 2.369, 0.598], [7.211, 6.772, 8.351], [7.297, 0.724, 0.145], [9.646, 9.634, 2.939], [3.678, 1.874, 5.989], [0.648, 9.884, 10.45], [6.081, 10.551, 3.269], [8.541, 3.23, 2.933], [6.059, 3.118, 8.646], [2.107, 4.299, 3.11], [5.682, 5.235, 0.575], [0.778, 9.738, 6.705]], "O": [[10.887, 10.918, 4.97], [11.101, 7.911, 3.86], [8.062, 8.365, 10.124], [4.294, 9.511, 2.163], [1.53, 2.427, 4.747], [4.869, 10.8, 7.7], [9.534, 5.924, 8.958], [1.034, 6.148, 1.705], [0.648, 7.42, 10.485], [2.309, 9.441, 0.744], [1.757, 1.693, 2.107], [7.373, 9.284, 7.577], [6.15, 7.661, 0.739], [9.355, 7.718, 1.322], [8.21, 10.763, 5.318], [7.68, 9.999, 1.313], [4.191, 0.769, 3.6], [2.957, 6.37, 3.898], [8.559, 3.249, 8.649], [4.775, 10.007, 10.403], [2.293, 9.498, 8.723], [1.494, 10.603, 3.119], [0.584, 7.169, 6.68], [3.397, 6.75, 0.335], [10.188, 2.17, 5.104], [6.881, 1.452, 2.502], [6.236, 4.176, 2.594], [4.212, 4.379, 9.961], [3.386, 6.326, 6.53], [2.026, 3.556, 7.276], [10.209, 0.86, 2.359], [4.835, 6.838, 8.643], [4.58, 4.008, 7.085], [0.945, 5.276, 5.055], [10.905, 4.877, 11.101], [0.145, 1.162, 9.765], [1.663, 5.715, 8.945], [2.4, 8.552, 5.408], [2.525, 0.587, 10.889], [9.081, 7.545, 6.218], [3.818, 3.706, 1.431], [9.524, 10.886, 10.376], [10.066, 4.778, 6.305], [8.437, 1.516, 6.882], [10.968, 3.833, 2.418], [8.559, 4.87, 1.014], [10.955, 2.559, 7.741], [9.096, 2.377, 10.869], [2.04, 0.597, 7.566], [7.553, 0.354, 8.922], [6.166, 7.241, 5.976], [10.02, 11.047, 7.546], [3.765, 1.86, 9.002], [5.825, 9.925, 5.494], [9.418, 5.65, 3.59], [7.516, 3.56, 4.868], [10.643, 8.786, 8.619], [1.847, 3.355, 10.525], [5.88, 2.624, 10.926], [4.143, 3.415, 4.236], [7.738, 8.647, 3.62], [5.87, 1.738, 6.533], [7.122, 4.804, 7.099], [4.533, 1.125, 1.121], [7.095, 5.101, 9.99]]}}, "run_times": ["melt and quench on the learned potential PET-MAD-S 1.6 (with VASP's single points, to correct its pressure), 6 runs (97 to 102 atoms): 9,410 to 12,057 s each on 4 vCPUs (AMD EPYC).", "r²SCAN+rVV10 relaxation in VASP, 6 runs (97 to 102 atoms): 642 to 1,623 s each on 16 vCPUs (AMD EPYC, Intel Xeon).", "r²SCAN response to a field in VASP, 4 runs (97 to 102 atoms): 1,830 to 4,973 s each on 16 vCPUs (AMD EPYC).", "r²SCAN+rVV10 force constants in VASP, 4 runs (97 to 102 atoms): 1,244 to 1,667 s each on 16 vCPUs (AMD EPYC).", "r²SCAN+rVV10 elastic constants in VASP, 6 runs (97 to 102 atoms): 1,741 to 2,654 s each on 16 vCPUs (AMD EPYC, Intel Xeon).", "HSE06 levels in VASP, 4 runs (97 to 102 atoms): 216 to 763 s each on 16 vCPUs (AMD EPYC).", "r²SCAN optical spectrum in VASP, 4 runs (97 to 102 atoms): 923 to 2,416 s each on 16 vCPUs (AMD EPYC, Intel Xeon)."]}